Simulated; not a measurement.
{"material": "amorphous SiO₂/largely crystalline HfO₂ with an oxide layer of V, at 10.9×10¹⁴ cations/cm²", "family": "thinner and thicker dipole layers between amorphous silica and largely crystalline hafnia", "design": {"dopant": "V", "codopant": null, "share": 50, "cations": 12}, "added_cations_1e14_per_cm2": {"V": 10.88}, "method": "Learned potentials made this structure. NEP89 quenched the two films, and PET-MAD relaxed them, and then, with every mass set to 25 u, melted the middle of the stack at 5000 K, held it at 3200 K for 4.5 ps, cooled it to 1400 K in 9 ps and then to 100 K, and relaxed it. r²SCAN at 500 eV (PAW, Γ point, dipole correction) then relaxed it for up to 12 steps, towards 0.12 eV/Å. Atoms tagged 0 stayed where the potentials put them, and those tagged 2 moved as one body. The undoped stacks' and crystalline oxides' values were calculated beforehand in the DFT code, with the same PAW files. A threshold shift is the vacuum step of a blank, which is the same stack with a layer of HfO₂, less this stack's. Each film's order is measured by the strongest Bragg peak of its outermost 12 cations, which is 1 in a perfect crystal. With only that many atoms, even a glass has a sizeable peak by chance. They are mostly atoms that are held during the melt, so either film can be less ordered nearer the layer. A cell counts only if a chain of bonds to oxygen joins the silica to the hafnia. By our own rule, a bond is within 1.25 times the sum of two covalent radii, or 3.1 Å for Ag, Cd, Hg, Tl, Pb, Bi and Po. This test wasn't applied to the blank's cells, or to those of the check against measurements. The blank's layer has as many cations as this one. What HSE06 adds to the blank is taken from a blank with eight.", "check_against_measurements": "At this dose the method failed its check. With La, Al and Y, mean shifts from the blank were 0.37 V off, where predicting no shift gives 0.29, though the three came out in the measured order. From the stack with no layer, which wasn't the check's zero, they were 0.20 V off. The measured values were interpolated or scaled from other doses, and the other elements and quantities are unchecked at this one. No measured shift was compared for V.", "limits": "There is no silicon channel, gate metal or fixed charge, and the layer was put at the interface by hand. The potentials have no explicit long-range electrostatics. PET-MAD's energies favour large dipoles more than r²SCAN's do, so it probably exaggerates differences between layers. The slab's free faces can set its gap. The melt's height is fixed by an assumed volume for each oxide, which the added thickness mostly repeats.", "zero_of_the_shifts": "The blank only adds HfO₂ to HfO₂, which should shift nothing, yet its vacuum step lies 0.41 ± 0.05 V from that of the stack with no layer, for an unknown cause. So the zero of these shifts is unsure by about that much, and those from the blank were mostly more negative than the measured ones.", "threshold_shift_of_all_cells_V": {"mean": -0.652, "standard_error": 0.079, "cells": 111, "mean_from_the_stack_with_no_layer": -0.259}, "r2SCAN": {"vacuum_step_hafnia_less_silica_eV": -1.647, "slab_gap_eV": 1.801, "highest_filled_state_shares": {"O": 0.94, "Si": 0.0, "Hf": 0.04, "V": 0.01}, "lowest_empty_state_shares": {"O": 0.24, "Si": 0.0, "Hf": 0.01, "V": 0.74}, "threshold_shift_V": -0.482, "largest_force_left_eV_per_angstrom": 0.097, "dopants": {"V": {"effective_coordination_number": 4.06, "oxygen_bond_angstrom": 1.738, "share_of_its_oxygens_on_Si": 0.1, "share_of_its_oxygens_on_Hf": 0.59}}, "strongest_Bragg_peak_of_the_outermost": {"Hf": 1.0, "Si": 0.6}, "fewest_bonds_to_cut_to_part_the_films": 4, "Si_O_Si_bridges": 46, "oxygens_on_one_Si": 4, "O_O_bonds": 0}, "structure_from_the_learned_potentials": {"cell_angstrom": [10.5, 10.5, 32.0], "elements": "O Si O O O O O O O O O O O Si Si Si O O Si Si O O O O Si Si O Si Si O Si O Si O O O O Si O Si Si O O O Si O O O O O Si O O O O O O O Si O Si O Si O O Si Si Si Si O O O O Hf O O O Hf O O O Hf O O Hf O O Hf Hf O O Hf O O O O Hf O O O O Hf Hf O Hf O Hf Hf O Hf O O O Hf O O Hf O O Hf O O O Hf Hf O Hf O O O O Hf Hf O O Hf O O O O O Hf O O V O O O V O O O O O V O O V O V V O O O O O O O O O V O O O O O O V O V V O O V O V", "tags": "100110001110111100110010000011100110110001111101011010011110000111001100121121222111221122211111122121222221211212221121221121112212211221112221111111111111111111111111111111111111111111", "positions_angstrom": [[10.395, 2.171, 15.604], [8.002, 7.991, 6.203], [7.133, 3.147, 7.574], [7.909, 6.548, 9.622], [1.214, 5.696, 10.726], [8.863, 3.274, 5.666], [6.727, 7.056, 5.817], [1.797, 2.548, 8.653], [10.254, 7.267, 12.325], [0.017, 5.422, 18.807], [3.521, 6.641, 11.107], [3.029, 1.208, 6.739], [10.065, 9.979, 12.315], [6.281, 10.059, 12.064], [9.814, 3.426, 11.923], [3.626, 6.289, 12.706], [7.755, 9.486, 5.542], [6.931, 1.698, 5.318], [4.857, 4.267, 11.352], [2.444, 9.47, 11.697], [6.109, 5.636, 7.95], [7.339, 0.576, 7.678], [10.368, 3.474, 10.389], [2.779, 5.827, 8.555], [5.842, 5.8, 6.362], [6.678, 1.872, 8.445], [9.803, 2.257, 8.122], [6.895, 0.259, 6.119], [4.844, 9.123, 9.666], [2.08, 6.097, 13.199], [0.732, 5.968, 12.268], [10.271, 7.116, 8.334], [10.006, 3.238, 6.804], [1.276, 8.734, 10.835], [5.558, 2.862, 11.657], [5.298, 10.439, 6.121], [5.9, 5.22, 10.542], [7.059, 2.299, 11.486], [10.113, 4.796, 7.25], [2.876, 5.554, 6.955], [8.895, 7.682, 8.993], [7.254, 2.029, 9.908], [8.202, 3.325, 11.959], [6.066, 9.906, 10.449], [10.275, 8.622, 11.44], [10.445, 2.095, 12.606], [8.03, 8.326, 7.788], [3.487, 4.162, 10.461], [1.516, 6.285, 6.37], [6.316, 10.288, 15.068], [0.418, 0.782, 11.824], [4.183, 9.732, 8.287], [7.169, 0.887, 12.269], [0.881, 2.665, 6.154], [4.234, 6.1, 6.232], [9.23, 8.661, 10.215], [2.386, 8.802, 13.189], [3.709, 9.261, 10.779], [2.715, 5.575, 10.139], [3.01, 3.944, 6.762], [10.464, 6.344, 6.911], [6.355, 4.455, 5.547], [4.367, 0.51, 7.325], [10.324, 4.72, 12.727], [0.208, 0.946, 10.209], [6.325, 6.283, 9.406], [2.219, 2.569, 7.073], [7.271, 3.165, 5.962], [0.331, 2.311, 9.362], [5.421, 7.64, 9.409], [9.401, 7.14, 5.904], [5.075, 1.674, 8.227], [4.27, 8.388, 20.564], [9.194, 10.125, 26.255], [7.442, 3.947, 19.799], [6.668, 9.108, 20.191], [5.693, 8.662, 24.861], [9.514, 5.986, 22.443], [2.193, 0.884, 24.675], [2.194, 3.41, 24.863], [7.444, 0.919, 26.63], [5.734, 5.352, 22.666], [0.719, 2.134, 23.052], [0.919, 5.0, 22.556], [7.442, 7.543, 25.151], [3.942, 6.169, 26.622], [10.41, 2.816, 18.656], [1.632, 0.352, 22.485], [2.194, 10.127, 26.256], [3.945, 8.977, 26.682], [9.192, 0.879, 24.672], [5.984, 5.343, 19.025], [4.662, 10.049, 22.53], [5.638, 9.837, 17.618], [6.57, 7.77, 15.392], [7.125, 7.276, 23.042], [3.514, 2.449, 19.644], [3.944, 0.919, 26.626], [2.194, 8.66, 24.864], [2.396, 1.64, 21.212], [5.694, 6.136, 24.67], [2.182, 3.43, 22.388], [3.943, 2.294, 25.155], [9.193, 3.405, 24.866], [5.694, 4.878, 26.251], [7.44, 3.729, 26.681], [3.942, 7.545, 25.153], [4.736, 9.884, 19.4], [7.442, 8.977, 26.678], [0.581, 6.566, 17.047], [2.014, 2.556, 17.15], [0.445, 3.726, 26.681], [7.46, 2.068, 23.14], [5.694, 10.128, 26.255], [9.195, 8.656, 24.863], [0.441, 6.167, 26.631], [5.527, 1.304, 22.487], [5.877, 6.24, 20.954], [9.197, 6.129, 24.67], [2.312, 6.559, 22.455], [2.188, 6.133, 24.672], [3.944, 3.728, 26.681], [9.05, 7.125, 20.924], [8.404, 8.334, 19.532], [0.443, 7.54, 25.156], [4.143, 7.351, 23.035], [5.722, 8.412, 21.999], [9.608, 4.197, 21.096], [0.444, 8.976, 26.682], [7.443, 6.17, 26.622], [4.947, 9.982, 13.011], [2.193, 4.877, 26.254], [7.442, 2.292, 25.156], [10.165, 10.358, 22.5], [5.964, 3.406, 21.765], [0.444, 2.291, 25.155], [5.693, 3.411, 24.86], [9.592, 10.01, 19.781], [1.912, 3.808, 20.276], [4.778, 6.841, 18.539], [5.696, 0.885, 24.674], [9.194, 4.876, 26.255], [0.441, 0.917, 26.626], [4.609, 3.943, 19.218], [7.072, 3.504, 16.324], [0.638, 4.751, 16.174], [9.16, 6.848, 16.187], [2.016, 0.513, 11.98], [2.425, 0.99, 16.965], [6.216, 4.787, 17.064], [4.639, 7.318, 13.464], [3.875, 2.248, 23.105], [8.535, 1.733, 21.114], [7.792, 4.752, 22.595], [0.652, 9.595, 19.276], [7.395, 10.119, 22.497], [1.533, 9.676, 20.798], [2.391, 8.996, 14.94], [0.496, 7.408, 23.036], [10.413, 3.279, 16.723], [7.76, 7.572, 16.74], [6.945, 3.577, 14.751], [3.515, 0.879, 18.448], [1.447, 7.781, 15.671], [0.132, 8.072, 18.561], [4.435, 4.889, 12.792], [3.634, 4.86, 22.526], [6.944, 8.732, 12.855], [2.343, 6.7, 20.508], [3.987, 8.899, 15.362], [7.743, 3.379, 21.333], [4.013, 1.099, 16.034], [1.791, 0.004, 15.55], [1.089, 0.245, 18.082], [8.253, 8.996, 17.39], [8.735, 3.766, 16.857], [2.97, 8.89, 18.543], [8.669, 0.689, 22.587], [2.361, 6.366, 17.898], [5.617, 0.511, 16.374], [3.214, 7.274, 19.064], [6.512, 1.889, 16.93], [7.51, 6.812, 18.35], [5.659, 8.605, 14.089], [4.992, 1.207, 20.441], [0.214, 4.069, 19.724]]}, "structure_after_r2SCAN": {"cell_angstrom": [10.5, 10.5, 32.0], "elements": "O Si O O O O O O O O O O O Si Si Si O O Si Si O O O O Si Si O Si Si O Si O Si O O O O Si O Si Si O O O Si O O O O O Si O O O O O O O Si O Si O Si O O Si Si Si Si O O O O Hf O O O Hf O O O Hf O O Hf O O Hf Hf O O Hf O O O O Hf O O O O Hf Hf O Hf O Hf Hf O Hf O O O Hf O O Hf O O Hf O O O Hf Hf O Hf O O O O Hf Hf O O Hf O O O O O Hf O O V O O O V O O O O O V O O V O V V O O O O O O O O O V O O O O O O V O V V O O V O V", "tags": "100110001110111100110010000011100110110001111101011010011110000111001100121121222111221122211111122121222221211212221121221121112212211221112221111111111111111111111111111111111111111111", "positions_angstrom": [[10.421, 2.407, 15.535], [8.002, 7.991, 6.203], [7.133, 3.147, 7.574], [7.925, 6.538, 9.618], [1.246, 5.697, 10.737], [8.863, 3.274, 5.666], [6.727, 7.056, 5.817], [1.797, 2.548, 8.653], [10.277, 7.269, 12.314], [0.032, 5.695, 18.697], [3.549, 6.651, 11.103], [3.029, 1.208, 6.739], [10.099, 9.976, 12.312], [6.317, 10.093, 12.002], [9.847, 3.437, 11.924], [3.657, 6.325, 12.71], [7.755, 9.486, 5.542], [6.931, 1.698, 5.318], [4.881, 4.281, 11.364], [2.453, 9.502, 11.635], [6.109, 5.636, 7.95], [7.339, 0.576, 7.678], [10.397, 3.481, 10.39], [2.779, 5.827, 8.555], [5.842, 5.8, 6.362], [6.678, 1.872, 8.445], [9.803, 2.257, 8.122], [6.895, 0.259, 6.119], [4.866, 9.122, 9.646], [2.108, 6.152, 13.202], [0.765, 5.978, 12.273], [10.271, 7.116, 8.334], [10.006, 3.238, 6.804], [1.283, 8.742, 10.805], [5.585, 2.878, 11.686], [5.298, 10.439, 6.121], [5.921, 5.223, 10.544], [7.087, 2.33, 11.477], [10.113, 4.796, 7.25], [2.876, 5.554, 6.955], [8.895, 7.682, 8.993], [7.257, 2.064, 9.9], [8.234, 3.35, 11.952], [6.079, 9.946, 10.395], [10.289, 8.621, 11.429], [10.454, 2.092, 12.599], [8.03, 8.326, 7.788], [3.514, 4.167, 10.467], [1.516, 6.285, 6.37], [6.378, 10.368, 14.952], [0.419, 0.789, 11.801], [4.183, 9.732, 8.287], [7.221, 0.906, 12.229], [0.881, 2.665, 6.154], [4.234, 6.1, 6.232], [9.229, 8.661, 10.219], [2.426, 8.873, 13.144], [3.73, 9.254, 10.757], [2.742, 5.579, 10.141], [3.01, 3.944, 6.762], [10.464, 6.344, 6.911], [6.355, 4.455, 5.547], [4.367, 0.51, 7.325], [10.377, 4.716, 12.74], [0.177, 0.95, 10.196], [6.342, 6.28, 9.403], [2.219, 2.569, 7.073], [7.271, 3.165, 5.962], [0.33, 2.316, 9.355], [5.452, 7.644, 9.41], [9.401, 7.14, 5.904], [5.075, 1.674, 8.227], [4.317, 8.667, 20.449], [9.234, 10.402, 26.147], [7.457, 4.191, 19.712], [6.726, 9.375, 20.098], [5.734, 8.938, 24.754], [9.546, 6.28, 22.327], [2.234, 1.161, 24.567], [2.234, 3.687, 24.755], [7.484, 1.195, 26.523], [5.763, 5.617, 22.572], [0.779, 2.411, 22.95], [0.952, 5.285, 22.433], [7.483, 7.82, 25.044], [3.982, 6.446, 26.515], [10.435, 3.077, 18.511], [1.711, 0.646, 22.381], [2.234, 10.404, 26.148], [3.985, 9.254, 26.575], [9.232, 1.156, 24.564], [6.009, 5.61, 18.936], [4.69, 10.322, 22.407], [5.728, 10.12, 17.533], [6.617, 7.872, 15.353], [7.17, 7.551, 22.932], [3.555, 2.708, 19.531], [3.984, 1.196, 26.518], [2.234, 8.936, 24.756], [2.449, 1.936, 21.1], [5.734, 6.412, 24.562], [2.217, 3.723, 22.277], [3.984, 2.571, 25.048], [9.234, 3.682, 24.759], [5.734, 5.155, 26.144], [7.481, 4.006, 26.574], [3.982, 7.822, 25.045], [4.804, 10.164, 19.301], [7.483, 9.254, 26.57], [0.663, 6.776, 16.969], [2.093, 2.795, 16.988], [0.485, 4.003, 26.574], [7.517, 2.364, 23.021], [5.735, 10.405, 26.147], [9.235, 8.933, 24.756], [0.481, 6.444, 26.524], [5.567, 1.573, 22.388], [5.902, 6.508, 20.866], [9.237, 6.405, 24.563], [2.348, 6.84, 22.346], [2.228, 6.41, 24.565], [3.984, 4.005, 26.573], [9.095, 7.409, 20.808], [8.45, 8.62, 19.415], [0.483, 7.816, 25.049], [4.183, 7.625, 22.927], [5.755, 8.672, 21.897], [9.637, 4.482, 20.967], [0.484, 9.253, 26.575], [7.483, 6.447, 26.515], [4.98, 10.037, 12.941], [2.233, 5.154, 26.147], [7.483, 2.568, 25.049], [10.23, 10.651, 22.379], [5.988, 3.679, 21.684], [0.484, 2.568, 25.048], [5.734, 3.688, 24.753], [9.648, 10.287, 19.648], [1.915, 4.079, 20.152], [4.849, 7.137, 18.432], [5.736, 1.162, 24.566], [9.234, 5.153, 26.147], [0.482, 1.193, 26.519], [4.612, 4.249, 19.162], [7.132, 3.797, 16.165], [0.747, 4.99, 16.061], [9.247, 7.063, 16.105], [2.027, 0.544, 11.91], [2.502, 1.227, 16.843], [6.236, 4.996, 16.996], [4.652, 7.366, 13.47], [3.908, 2.507, 22.998], [8.62, 2.028, 21.023], [7.828, 5.035, 22.487], [0.715, 9.862, 19.162], [7.446, 10.418, 22.4], [1.592, 9.968, 20.682], [2.467, 9.201, 14.863], [0.54, 7.696, 22.924], [10.452, 3.551, 16.617], [7.84, 7.766, 16.661], [6.966, 3.973, 14.602], [3.588, 1.146, 18.344], [1.505, 8.046, 15.631], [0.227, 8.331, 18.479], [4.452, 4.918, 12.794], [3.665, 5.138, 22.425], [6.958, 8.767, 12.788], [2.389, 6.998, 20.405], [4.061, 9.05, 15.286], [7.773, 3.649, 21.251], [4.136, 1.291, 15.946], [1.907, 0.263, 15.415], [1.184, 0.502, 17.948], [8.309, 9.219, 17.292], [8.792, 4.114, 16.685], [3.031, 9.16, 18.413], [8.732, 0.971, 22.491], [2.444, 6.599, 17.807], [5.744, 0.719, 16.227], [3.276, 7.558, 18.961], [6.69, 2.115, 16.664], [7.582, 7.039, 18.279], [5.683, 8.683, 14.05], [5.048, 1.486, 20.338], [0.231, 4.327, 19.602]]}, "notes_on_the_results": {"note": "This is one small cell. Its step scatters from cell to cell by 0.6 to 1.2 V, depending on the layer, so only the mean of many is a prediction. A state's shares are as the DFT code divides it among the atoms, and another division would give other shares. In 27 of the 111 cells in the mean, cutting 3 bonds or fewer would part the two films. The other 84 have a mean shift of −0.61 ± 0.08 V."}, "run_times": ["melt and quench of 2 cells with the learned potential PET-MAD, 64 runs (186 atoms): 2,496 to 8,073 s each on 4 vCPUs (AMD EPYC, Intel Xeon).", "r²SCAN relaxation, 127 runs (186 atoms): 136 to 1,476 s each on 16 vCPUs (AMD EPYC, Intel Xeon).", "HSE06 single point, 4 runs (186 atoms): 783 to 1,793 s each on 16 vCPUs (AMD EPYC, Intel Xeon)."]}